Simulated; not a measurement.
{"formula": "Cu3NbTeSe3", "space_group": "R3m", "property": "Pockels effect", "method": {"name": "r²SCAN perturbation theory for χ⁽²⁾, the Raman tensors, the Born charges and the vibrations at Γ, in a clamped cell at 0 K and at low optical frequency", "program": "The DFT code, with our own scripts for combining those by Veithen, Gonze and Ghosez's formula", "known_error": "In our tests on three crystals whose gaps in r²SCAN are under 1.5 eV, CdSe's r was 0.9 times the measured one, GaAs's 1.4 times, and CuCl's had the wrong sign."}, "notes": ["r is in Voigt's notation, with x along a and z along c. Symmetry gives the entries that aren't listed, and all change sign in the inverted crystal.", "Each largest value is over all polarisations of the light and directions of the field. The field's sense, which isn't given, is the one that makes r positive, and its parts' signs follow that.", "A field E changes the refractive index n by −n³rE/2.", "Copper's filled 3d levels lie too high in r²SCAN, which often makes the gap far too narrow, so the electrons' response may be several times too large.", "The values leave out spin–orbit coupling.", "The remaining notes are on the crystal's structure and ground state.", "r²SCAN puts Cu's and Ag's filled d levels too high, so such a compound's gap is typically 0.6 to 1.1 eV too narrow, and can close."], "structure": {"cell": {"a": 8.19, "c": 9.767}, "sites": [["Cu", "9b", 0.165, 0.835, 0], ["Nb", "3a", 0, 0, 0.1674], ["Te", "3a", 0, 0, 0.4388], ["Se", "9b", 0.1711, 0.8289, 0.7498]], "relaxed_in": "r²SCAN", "starting_structure": "a calculated one from the Open Quantum Materials Database"}, "values": {"largest_r_pm_per_V": 1.4, "largest_n3r_pm_per_V": 29.6, "largest_n3r_over_the_permittivity_along_the_field_pm_per_V": 3.77, "of_the_largest_r": {"light_polarised": "along c", "field": "along c", "electrons_part_pm_per_V": 1.48, "ions_part_pm_per_V": -0.08, "clamped_permittivity_along_the_field": 7.86, "vibrations_that_give_most": [{"frequency_cm-1": 126, "part_pm_per_V": -0.25, "kinetic_energy": "42% on Te, 29% on Se and 21% on Cu"}, {"frequency_cm-1": 291, "part_pm_per_V": 0.25, "kinetic_energy": "56% on Nb and 29% on Se"}]}, "r_pm_per_V": {"r33": -1.4, "r13": 0.92, "r51": 0.67, "r22": 0.32}, "electrons_parts_pm_per_V": {"r33": -1.48, "r13": 1.0, "r51": 0.97, "r22": 0.4}, "ions_parts_pm_per_V": {"r33": 0.08, "r13": -0.08, "r51": -0.3, "r22": -0.07}, "refractive_indices_for_light_polarised": {"across c": 2.714, "along c": 2.763}}, "ground_state": {"method": "r²SCAN", "program": "dft", "energy_above_hull_meV_per_atom": 0, "magnetic_order": "none"}, "notes_on_the_results": {"notes": ["The electrons' response keeps r²SCAN's own gap, which is about 1.4 eV on its k-mesh, though a mesh can miss the band edges. The cell is clamped, as above its acoustic resonances, so the part that a piezoelectric strain adds is left out.", "The product n³r is largest for about the same light and field as r.", "The ratio of n³r to the clamped permittivity along the field is largest for about the same light and field as r."]}, "run_times": {"this_property": ["r²SCAN DFPT Raman tensors and χ⁽²⁾ with their ground state (8 atoms, 4×4×4 k-mesh, 7×7×7 k-mesh for the density and further k-points of its own for the field's response): 2.4 min on 16 vCPUs (AMD EPYC).", "r²SCAN DFPT Γ-point phonons, permittivity and Born charges with their ground state (8 atoms, 108 k-points, further k-points of its own for the field's response): 40 s on 16 vCPUs (AMD EPYC).", "Together these used 49 vCPU-minutes."]}}